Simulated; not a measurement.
{"step": "SiH2CH2CHCH2* → SiHCH2CHCH2* + H*", "face": "CoSi(100)", "about": "Part of a network of reactions for the thermal atomic layer deposition of CoSi on itself. The slab was cut from the crystal at rev-vdW-DF2's lattice (a = 4.419 Å), and is 7.5 Å thick, with its lowest 50% of atoms held and Co and Si outermost. In rev-vdW-DF2 it had the lowest surface energy, by only 1 to 3%, of 29 endings of 6 low-index faces that aren't polar, each in its smallest cell, at chemical potentials midway between those of the film's equilibria with its two neighbouring solids. In rev-vdW-DF2's tests of this slab with Cl, CO and an adatom, a finer k-mesh than the energies' moved an energy of adsorption by up to 0.008 eV (0.5%), a wider cell (where the site was the same) by 0.005 eV (0.3%), and more held layers by 0.01 eV (0.7%), where the percentages are of those energies' mean size. The clean slab has no moment in rev-vdW-DF2, but r²SCAN+rVV10 has a magnetic state that is 20 meV an atom lower, which isn't used.", "method": "Plane-wave PAW DFT in our DFT code. rev-vdW-DF2 made the structures and vibrations, from starts that learned potentials proposed, and r²SCAN+rVV10, optB88-vdW and RPBE are single points on those structures. optB88-vdW is close kin to rev-vdW-DF2, so their agreement shows little, and RPBE has no dispersion, so it binds large fragments too weakly. A star marks what is adsorbed. Each fragment is alone in its cell on a clean face, where a film that grows is crowded and rough. Energies are electronic, with no zero-point energy unless they say so. The slab is Co48Si48, with its lowest 48 atoms held, in a cell of 1.17 nm² by 25 Å, with a dipole correction. Its k-mesh is 2×2 shifted for structures and 3×3 for energies, which are extrapolated from a Gaussian smearing of 0.2 eV. Each energy had a search for lower electronic states. rev-vdW-DF2's also tested for a magnet, and the other methods have spin only where it found one. Wavenumbers are with the slab held still, so by the reduced mass the stretch of a bond to one of its atoms is too low, by up to about half where that atom is much the lighter. Reactants and products are each at their lowest found, and apart, from runs that aren't among those timed here. Atoms count as bonded within 1.22 times the sum of their covalent radii plus 0.1 Å, and hollows of different stacking aren't told apart.", "search": "The learned potential PET-MAD began 18 scans and 40 guesses with the bonds half made, and refined the lowest, which it also tried at 24 other places. Another learned potential climbed from 32 copies of the lowest tops. DFT tried 3 of the lowest paths, and a lower one may exist. Moves between sites and conformers are taken to be faster than the step. One calculator jumped between all these structures, which is the likely cause of any warning on its trajectory's energy.", "known_errors": ["Against 15 barriers of small molecules on Ru, Rh, Ir and NiAl, derived from measurements (three are those of functionals that match molecular beams, one of them RPBE), the mean absolute error was 0.41 eV (46% of the mean size) in rev-vdW-DF2, 0.50 (55%) in r²SCAN+rVV10, 0.35 (39%) in optB88-vdW and 0.16 (18%) in RPBE. On average rev-vdW-DF2 put the 7 from the gas 0.56 eV (77%) too low, the 5 splittings on the surface 0.29 eV (31%) too low and the 3 recombinations 0.28 eV (22%) too high. In rev-vdW-DF2, 29 differences between them of over 0.2 eV (0.87 on average) were 58% off, and 86% had the right sign. So rev-vdW-DF2 missed our pass mark (0.2 eV and 25%, with differences under 50% off and 85% right in sign). RPBE met it. Trends between faces are barely tested. No measured case had a halogen, a precursor or a large ligand, or was on Mo or a silicide.", "A random 162 steps were searched again on PET-MAD alone, about three times as hard and from another seed. In rev-vdW-DF2 its top was over 0.1 eV lower (about 14% of a typical barrier) in 24, and that much higher in 11. Only 10 of the lower ones were converged saddles that lead to the products, and those were at most 0.5 eV lower.", "As a test of the program alone, VASP made r²SCAN+rVV10 single points on the same structures for 1099 steps of smaller fragments without spin. Its barriers differed from our DFT code's by a mean 0.004 eV (0.6% of their mean size), and by at most 0.03."], "outcome": "The top is a saddle that was converged on DFT's forces, with a negative curvature along its mode. DFT relaxations from its two sides gave the structures before and after it. Those could stop at 0.05 eV/Å, so either may be a shelf and no true minimum.", "top_above_the_reactants_eV": {"rev-vdW-DF2": 0.2, "r²SCAN+rVV10": 0.24, "optB88-vdW": 0.21, "RPBE": 0.19, "range": "0.05 eV, 24% of their mean size (0.04 eV without RPBE)"}, "reaction_energy_eV": {"rev-vdW-DF2": 0.25, "r²SCAN+rVV10": 0.29, "optB88-vdW": 0.28, "RPBE": 0.24, "range": "0.05 eV, 19% of their mean size (0.04 eV without RPBE)", "signs": "agree"}, "rates": {"about": "By transition-state theory, at kT/h over the highest in free energy of the top and the two sides, with no tunnelling, diffusion or count of equivalent paths. Where two fragments meet, a constant is per site, and is to be multiplied by both coverages. The adsorbate's atoms vibrate harmonically on a rigid slab, with imaginary modes and those under 50 cm⁻¹ raised to that, which understates the entropy of what is loosely bound.", "°C": [200, 300, 400], "forward": {"rev-vdW-DF2_zero_point_change_to_the_top_eV": -0.05, "rev-vdW-DF2_prefactor_over_the_top_at_300_°C_per_s": "1.4e+13", "log10_rate_constant_per_s": {"rev-vdW-DF2": [10.9, 11.4, 11.7], "r²SCAN+rVV10": [10.4, 11.0, 11.4], "optB88-vdW": [10.6, 11.1, 11.5], "RPBE": [11.0, 11.4, 11.8], "range": [0.6, 0.4, 0.4], "range_without_RPBE": [0.5, 0.4, 0.3]}}, "backward": "In every method its free energy only falls, so it's at the theory's ceiling of kT/h, about 1e13 per s."}, "in_rev-vdW-DF2": {"apart": {"SiH2CH2CHCH2*": "C to 1 Co (×2); Si to 2 Co and 3 Si; H to 1 Co", "SiHCH2CHCH2*": "C to 1 Co (×2); Si to 2 Co and 3 Si; H to 1 Co", "H*": "H to 1 Co and 1 Si"}, "along_the_path": {"before": {"eV_against_the_top_on_the_structures_mesh": -0.1, "parting_Si9–H10_Å": 1.77, "bonded": "C to 1 Co (×2); Si to 2 Co and 2 Si; H to 1 Co"}, "top": {"eV_against_the_top_on_the_structures_mesh": 0.0, "parting_Si9–H10_Å": 2.5, "bonded": "C to 1 Co (×2); Si to 2 Co and 3 Si; H to 1 Co"}, "after": {"eV_against_the_top_on_the_structures_mesh": -0.01, "parting_Si9–H10_Å": 2.76, "bonded": "C to 1 Co (×2); Si to 2 Co and 3 Si; H to 1 Co and 1 Si"}}, "at_the_top": {"bonds_to_the_slab_Å": {"C1–Co(s)": [2.04], "C4–Co(s)": [2.16], "Si9–Co(s)": [2.24, 2.39], "Si9–Si(s)": [2.71, 2.8, 2.89], "H10–Co(s)": [1.53]}, "own_bonds_Å": {"C1–C4": 1.42, "C4–C6": 1.51, "C6–Si9": 1.9, "Si9–H11": 1.51}, "bader_charge_e": -0.08, "bader_charges_e": {"C1": -0.15, "C4": -0.14, "C6": -0.63, "Si9": 1.58}, "work_function_eV": {"clean": 4.79, "with_it": 4.34}, "d_band_centre_of_the_bonded_atoms_when_clean_eV": -1.15, "largest_move_of_a_slab_atom_Å": 0.22, "wavenumbers_cm-1": "302i 94 115 134 186 252 300 380 392 426 452 541 639 697 749 788 903 920 961 1025 1126 1165 1197 1339 1380 1436 1777 2049 2909 2954 2985 2990 3069", "structure_Å": "C1 0.00 0.00 2.08; H2 0.35 0.98 2.42; H3 -1.05 -0.20 2.31; C4 0.91 -1.09 2.11; H5 0.47 -2.08 2.29; C6 2.32 -0.92 2.62; H7 2.53 0.14 2.81; H8 2.44 -1.46 3.58; Si9 3.69 -1.50 1.43; H10 3.90 -3.99 1.39; H11 4.97 -1.28 2.20; Co(s) 0.55 -0.29 0.13; Co(s) 3.12 -0.83 -0.79; Si(s) 5.28 -1.76 -0.75; Si(s) 1.50 -2.39 -0.07; Si(s) 4.70 0.81 0.03; Co(s) 3.67 -3.27 0.06"}}, "notes": ["In rev-vdW-DF2, r²SCAN+rVV10, optB88-vdW, RPBE the top lies below the reactants or the products, so the barrier is only the rise to the higher of those."], "run_times": ["a search for a fragment's poses with the learned potential PET-MAD (107 atoms): 624 s on 16 vCPUs (AMD EPYC).", "a search for a step's saddles with the learned potential PET-MAD (107 atoms): 1,562 s on 16 vCPUs (AMD EPYC).", "rev-vdW-DF2 search for a saddle and its ends in our DFT code, with the learned potential PET-MAD choosing the steps, 2 runs (107 atoms): 557 to 1,712 s each on 16 vCPUs (AMD EPYC).", "rev-vdW-DF2 relaxation of a slab in our DFT code (96 atoms): 26 s on 16 vCPUs (AMD EPYC).", "rev-vdW-DF2 single point on a slab in our DFT code, with a search for lower electronic states, 3 runs (96 to 107 atoms): 18 to 712 s each on 16 vCPUs (AMD EPYC).", "r²SCAN+rVV10 single point on a slab in our DFT code, with a search for lower electronic states, 2 runs (96 to 107 atoms): 173 to 192 s each on 16 vCPUs (AMD EPYC).", "optB88-vdW single point on a slab in our DFT code, with a search for lower electronic states, 2 runs (96 to 107 atoms): 42 to 72 s each on 16 vCPUs (AMD EPYC).", "RPBE single point on a slab in our DFT code, with a search for lower electronic states, 2 runs (96 to 107 atoms): 36 to 70 s each on 16 vCPUs (AMD EPYC).", "searches for saddles and their ends with a learned potential, and not DFT (107 atoms): 16 s on one shared H100.", "rev-vdW-DF2 force constants of an adsorbate by finite differences in our DFT code, 2 runs (107 atoms): 651 to 746 s each on 16 vCPUs (AMD EPYC)."]}